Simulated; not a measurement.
{"formula": "Ca2Pd3PtAs4", "space_group": "P-4m2", "property": "relaxed structure and formation energy", "method": {"name": "r²SCAN", "program": "dft", "known_error": "On compounds other than oxides and halides in our tests, it missed measured formation enthalpies by 0.06 eV per atom and volumes by 1.6% on average. Its competing phases and elements may have used any of our builds. Put on one zero, their energies agreed within 0.13 meV per atom in nine of ten, but about one magnetic run in fifty ended in another state."}, "notes": ["A learned potential took the relaxation's first steps, and DFT finished it. No distortion of lower symmetry was looked for, except any that an order of spins or orbitals brings, so the crystal may be unstable against one.", "The values with spin–orbit coupling rest on a further run, with no atom moved. All the others leave it out.", "The hull is built from a list of measured and predicted phases of these elements, in the same method. Most of those were relaxed by a learned potential and then loosely by DFT, which in a few left the potential's cell as it was.", "In our tests the cohesive energies of 22 transition metals missed by 0.4 eV per atom on average, and a compound carries its elements' errors in proportion.", "The states at the Fermi level are averaged over about 0.1 eV.", "A label such as Pd1 counts that element's sites, in the structure's order.", "Our list of phases has no other structure of this formula, so none was compared."], "values": {"formation_energy_eV_per_atom": -0.772, "energy_above_hull_meV_per_atom": 93, "cohesive_energy_eV_per_atom": 4.13, "band_gap_eV": 0.0, "states_at_fermi_level_per_eV_per_atom": 0.41, "unenhanced_sommerfeld_coefficient_mJ_per_K2_per_mol_of_atoms": 0.97, "density_g_per_cm3": 7.76, "volume_Å3_per_atom": 19.13, "magnetic_order": "none", "formation_energy_with_spin_orbit_eV_per_atom": -0.764, "band_gap_with_spin_orbit_eV": 0.0, "states_at_fermi_level_with_spin_orbit_per_eV_per_atom": 0.41, "dimensions_of_bonding": 3, "is_polar": false, "nearest_neighbours_Å": {"Pd–As": 2.43, "Pt–As": 2.55, "Ca–As": 3.3}, "neighbours": {"Ca": "8 As (4 at 3.30 and 4 at 3.33 Å), 6 Pd (2 at 3.32 and 4 at 3.33 Å) and 2 Pt at 3.32 Å [1 more As at 3.83 Å]", "Pd1": "4 As at 2.55 Å and 4 Pt at 3.09 Å [PdAs₄ tetrahedron, angles 106 to 117°]", "Pd2": "5 As (1 at 2.43 and 4 at 2.52 Å) [distorted PdAs₅ square pyramid]", "Pt": "4 As at 2.55 Å and 4 Pd at 3.09 Å [PtAs₄ tetrahedron, angles 106 to 117°]", "As1 and As2": "4 Pd at 2.52 Å and 4 Ca at 3.33 Å", "As3": "3 Pd (1 at 2.43 and 2 at 2.55 Å), 2 Pt at 2.55 Å and 4 Ca at 3.30 Å"}, "shortest_distances_of_other_pairs_Å": {"Pd–Pd": 3.99}, "lowest_mixture_of_other_formulas": [{"formula": "Ca3Pd4As4", "space_group": "Pmmm", "share_of_atoms": 0.367, "formation_energy_eV_per_atom": -0.964, "structure_is_by_analogy": true}, {"formula": "CaPd3As2", "space_group": "C2/m", "share_of_atoms": 0.333, "formation_energy_eV_per_atom": -0.775, "structure_is_from": "Alexandria"}, {"formula": "PtAs2", "space_group": "Pa-3", "share_of_atoms": 0.167, "formation_energy_eV_per_atom": -0.592, "structure_is_from": "the Materials Project"}, {"formula": "CaPtAs", "space_group": "I4_1md", "share_of_atoms": 0.133, "formation_energy_eV_per_atom": -1.153, "structure_is_from": "Alexandria"}], "energy_above_that_mixture_meV_per_atom": 93}, "structure": {"cell": {"a": 4.366, "c": 10.039}, "sites": [["Ca", "2g", 0, 0.5, 0.2497], ["Pd", "1a", 0, 0, 0], ["Pd", "2g", 0, 0.5, 0.626], ["Pt", "1b", 0.5, 0.5, 0], ["As", "1c", 0.5, 0.5, 0.5], ["As", "1d", 0, 0, 0.5], ["As", "2g", 0, 0.5, 0.8679]], "relaxed_in": "r²SCAN", "before_relaxation": {"source": "a calculated one from the Alexandria database", "space_group": "P-4m2", "cell": {"a": 4.417, "c": 10.059}, "sites": [["Ca", "2g", 0, 0.5, 0.2475], ["Pd", "1a", 0, 0, 0], ["Pd", "2g", 0, 0.5, 0.6269], ["Pt", "1b", 0.5, 0.5, 0], ["As", "1c", 0.5, 0.5, 0.5], ["As", "1d", 0, 0, 0.5], ["As", "2g", 0, 0.5, 0.8697]]}}, "notes_on_the_results": {"notes": ["Through its 8 As, Ca shares faces with 4 Ca and 5 Pd, edges with 4 Ca, 2 Pd and 2 Pt, and corners with 4 Ca, 8 Pd and 4 Pt. Through its 4 As, Pd1 shares edges with 4 Ca and 4 Pt, and corners with 8 Ca and 8 Pd (Pd–As–Pd 117 to 121°). Through its 5 As, Pd2 shares faces with 5 Ca, edges with 4 Pd, and corners with 4 Ca, 6 Pd (Pd–As–Pd 120 to 121°) and 2 Pt. Through its 4 As, Pt shares edges with 4 Ca and 4 Pd, and corners with 8 Ca, 4 Pd and 4 Pt (Pt–As–Pt 117°).", "The formation energy is relative to fcc Ca, fcc Pd (ferromagnetic in r²SCAN, unlike the real metal; the moments lower that metal by about 10 meV per Pd atom), fcc Pt and black As (not its usual form).", "No lower state came from starting with parallel spins."]}, "run_times": {"relaxation_and_ground_state": ["The learned potential PET-MAD, first guess at the structure, which DFT may not use (10 atoms): 13 s on 4 vCPUs (AMD EPYC).", "r²SCAN single point, 5 runs (10 atoms): from 11 s (192 k-points, light settings) to 75 s (486 k-points) on 4 vCPUs, summing to 2.4 min.", "r²SCAN relaxation (10 atoms, 196 k-points, 5 steps): 28 s on 4 vCPUs (AMD EPYC).", "r²SCAN single point with band energies (10 atoms, 256 k-points, bands at 126 k-points): 18 s on 16 vCPUs (AMD EPYC).", "r²SCAN single point with density of states (10 atoms, 147 k-points, 1,176-point k-mesh for the density of states): 15 s on 16 vCPUs (AMD EPYC).", "r²SCAN+SOC single point with density of states (10 atoms, 147 k-points, 1,176-point k-mesh for the density of states): 44 s on 16 vCPUs (AMD EPYC).", "Together these used 33 vCPU-minutes."]}}